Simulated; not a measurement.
{"material": "amorphous SiO₂/largely crystalline HfO₂ with an oxide layer of 50% Hg and 50% Ta", "family": "dipole layers between amorphous silica and largely crystalline hafnia", "design": {"dopant": "Hg", "codopant": "Ta", "share": 50}, "added_cations_1e14_per_cm2": {"Hg": 3.63, "Ta": 3.63}, "method": "Learned potentials made this structure. NEP89 quenched the two films, and PET-MAD relaxed them, and then, with every mass set to 25 u, melted the middle of the stack at 5000 K, held it at 3200 K for 4.5 ps, cooled it to 1400 K in 9 ps and then to 100 K, and relaxed it. r²SCAN at 500 eV (PAW, Γ point, dipole correction) then relaxed it for up to 12 steps, towards 0.12 eV/Å. Atoms tagged 0 stayed where the potentials put them, and those tagged 2 moved as one body. The undoped stacks' and crystalline oxides' values were calculated beforehand in the DFT code, with the same PAW files. A threshold shift is the vacuum step of a blank, which is the same stack with a layer of HfO₂, less this stack's.", "check_against_measurements": "This method missed its check: for six elements, differences between mean shifts were 0.32 V off, where 0.25 was allowed and predicting no change gives 0.44. That supports a large change's direction, and not its size. The other quantities are unchecked. No measured shift was compared for Hg.", "limits": "There is no silicon channel, gate metal or fixed charge, and the layer was put at the interface by hand. The potentials have no explicit long-range electrostatics. PET-MAD's energies favour large dipoles more than r²SCAN's do, so it probably exaggerates differences between layers. The slab's free faces can set its gap. The melt's height is fixed by an assumed volume for each oxide, which the added thickness mostly repeats.", "note": "This is one small glass. Its step scatters from glass to glass by 0.6 to 1.2 V, depending on the layer, so only the mean of many is a prediction. A state's shares are as the DFT code divides it among the atoms, and another division would give other shares.", "zero_of_the_shifts": "The blank only adds HfO₂ to HfO₂, which should shift nothing, yet its vacuum step lies 0.26 ± 0.05 V from that of the stack with no layer, for an unknown cause. So the zero of these shifts is unsure by about that much, and those from the blank were mostly more negative than the measured ones.", "left_out_of_the_mean_because": "the gap was under 0.2 eV", "r2SCAN": {"vacuum_step_hafnia_less_silica_eV": -1.179, "slab_gap_eV": 0.149, "highest_filled_state_shares": {"O": 0.87, "Si": 0.01, "Hf": 0.03, "Ta": 0.0, "Hg": 0.09}, "lowest_empty_state_shares": {"O": 0.94, "Si": 0.0, "Hf": 0.03, "Ta": 0.0, "Hg": 0.03}, "threshold_shift_V": -0.111, "largest_force_left_eV_per_angstrom": 0.068, "dopants": {"Hg": {"effective_coordination_number": 1.53, "oxygen_bond_angstrom": 2.061, "share_of_its_oxygens_on_Si": 0.5, "share_of_its_oxygens_on_Hf": 0.33}, "Ta": {"effective_coordination_number": 5.1, "oxygen_bond_angstrom": 1.931, "share_of_its_oxygens_on_Si": 0.4, "share_of_its_oxygens_on_Hf": 0.45}}, "Si_O_Si_bridges": 41, "oxygens_on_one_Si": 14, "O_O_bonds": 0}, "structure_from_the_learned_potentials": {"cell_angstrom": [10.5, 10.5, 29.0], "elements": "O O O Si O Si Si Si Si O O O Si O O Si O O Si O Si O O Si O Si O Si O Si O O O O O Si O O Si O Si O O O O O O Si O O O O O O O Si O Si Si Si Si O Si O O O O O Si O O O O Hf O Hf Hf O O O O O O O O O Hf Hf O O O Hf O Hf O O O O Hf O Hf O O O Hf O Hf Hf O O O O Hf Hf Hf O Hf Hf O Hf O O O Hf Hf Hf O O O Hf O Hf O O O O O O O O Hf O O O O Ta Ta Ta Hg O O O O Hg O O O Hg Hg Ta O O O O O O", "tags": "1010011110010111110000110000100011111101010100100001000111101011010101002212212212222111212111222221221121112122122111121111221212211121211112221111111111111111111111", "positions_angstrom": [[2.424, 5.082, 10.178], [8.64, 5.703, 7.345], [2.414, 9.856, 8.945], [5.654, 4.928, 6.535], [6.681, 10.021, 8.644], [6.163, 1.059, 8.942], [10.134, 6.165, 12.856], [2.326, 6.36, 11.178], [1.406, 4.707, 8.988], [6.353, 4.644, 7.981], [8.553, 8.902, 7.226], [9.747, 4.658, 13.282], [1.719, 0.686, 8.326], [7.965, 0.091, 11.95], [6.402, 6.587, 11.019], [8.506, 0.778, 10.589], [4.975, 1.416, 9.979], [9.624, 1.812, 10.988], [2.967, 1.622, 5.757], [2.766, 3.223, 5.446], [8.082, 9.222, 8.724], [2.188, 3.916, 7.814], [8.024, 7.769, 9.46], [0.426, 2.568, 10.498], [8.873, 7.211, 5.198], [7.969, 4.474, 8.192], [9.904, 9.843, 5.186], [2.728, 4.519, 6.399], [10.233, 7.123, 14.166], [0.227, 0.651, 5.727], [0.451, 7.987, 6.567], [4.494, 1.259, 5.263], [5.412, 3.646, 11.666], [9.098, 10.142, 9.585], [8.174, 5.029, 9.72], [2.935, 8.348, 9.158], [1.344, 1.584, 9.596], [5.323, 8.701, 12.167], [8.563, 2.838, 5.804], [1.925, 0.036, 13.037], [8.208, 5.837, 5.774], [7.451, 1.68, 9.724], [2.876, 1.287, 7.351], [1.0, 3.042, 11.912], [8.455, 3.114, 7.418], [5.592, 3.574, 5.67], [1.157, 6.17, 12.235], [9.53, 8.482, 6.013], [0.432, 0.506, 7.342], [6.58, 5.996, 5.727], [1.726, 0.815, 5.064], [1.999, 7.714, 10.328], [4.114, 5.325, 6.661], [0.811, 6.047, 8.353], [7.326, 1.817, 5.388], [7.956, 6.491, 10.472], [3.982, 10.157, 18.289], [0.463, 0.935, 15.9], [5.056, 7.486, 11.13], [1.43, 6.865, 7.101], [4.788, 2.198, 11.436], [1.761, 5.754, 5.95], [3.24, 2.434, 15.986], [0.167, 3.848, 9.547], [8.563, 4.352, 5.118], [3.836, 6.559, 11.772], [5.712, 1.647, 7.502], [4.463, 8.105, 9.704], [5.797, 2.002, 5.931], [9.052, 6.639, 11.672], [2.737, 7.598, 7.732], [9.898, 2.016, 5.423], [8.203, 3.006, 22.122], [9.677, 10.005, 23.507], [6.095, 8.245, 16.863], [9.679, 3.005, 23.507], [1.84, 8.255, 22.404], [6.745, 8.342, 20.145], [0.473, 4.753, 23.874], [2.953, 6.505, 22.119], [4.442, 1.339, 16.176], [5.674, 6.507, 21.925], [8.532, 1.256, 23.935], [3.281, 4.755, 23.933], [8.201, 6.508, 22.123], [1.599, 8.156, 20.192], [5.561, 2.85, 19.846], [2.728, 8.366, 18.348], [0.472, 8.256, 23.877], [3.52, 6.334, 18.29], [5.673, 10.005, 21.926], [5.469, 10.058, 19.81], [9.068, 6.526, 18.274], [7.802, 8.142, 18.164], [0.426, 3.004, 21.919], [5.721, 1.255, 23.882], [2.955, 3.005, 22.118], [8.532, 8.257, 23.936], [4.427, 3.004, 23.509], [7.546, 4.825, 16.528], [7.09, 1.256, 22.411], [3.28, 1.256, 23.932], [4.249, 1.167, 20.248], [9.551, 1.348, 19.893], [7.092, 4.756, 22.409], [5.442, 1.175, 12.558], [5.226, 6.527, 19.828], [10.47, 9.949, 19.841], [0.424, 10.004, 21.92], [4.314, 4.65, 19.981], [0.424, 6.506, 21.92], [8.533, 4.758, 23.934], [0.002, 8.035, 15.94], [7.088, 8.257, 22.412], [1.842, 4.754, 22.404], [1.589, 3.04, 18.526], [0.098, 6.647, 19.691], [2.696, 1.219, 18.814], [9.548, 4.884, 20.117], [4.424, 10.005, 23.51], [4.232, 8.284, 19.826], [6.838, 2.89, 18.329], [1.636, 4.967, 20.017], [7.974, 4.762, 18.571], [1.841, 1.256, 22.403], [9.677, 6.506, 23.506], [8.87, 9.875, 18.552], [5.721, 4.755, 23.879], [9.304, 3.234, 18.248], [4.424, 6.504, 23.509], [5.676, 3.004, 21.925], [8.292, 1.365, 18.269], [8.699, 8.333, 16.35], [6.433, 10.47, 17.965], [3.279, 8.255, 23.931], [6.52, 6.334, 18.411], [0.472, 1.256, 23.874], [6.843, 1.179, 20.292], [6.116, 10.076, 14.856], [1.5, 1.253, 20.375], [0.069, 3.15, 19.818], [2.952, 10.006, 22.119], [8.201, 10.006, 22.122], [5.72, 8.255, 23.884], [4.041, 2.803, 18.474], [6.917, 0.622, 13.498], [1.873, 1.908, 13.149], [2.991, 4.47, 18.547], [8.665, 4.513, 14.946], [3.088, 2.671, 14.373], [6.815, 4.631, 20.322], [3.245, 2.012, 11.756], [9.625, 1.207, 16.728], [5.922, 6.364, 15.624], [3.578, 8.818, 16.336], [9.531, 8.196, 20.221], [0.996, 7.368, 17.656], [5.516, 4.799, 13.481], [3.611, 9.617, 12.616], [5.084, 9.916, 16.52], [7.589, 2.081, 14.186], [0.477, 1.746, 14.475], [3.152, 3.966, 16.58], [0.632, 9.842, 15.628], [1.431, 10.055, 18.43], [1.94, 1.507, 16.55]]}, "structure_after_r2SCAN": {"cell_angstrom": [10.5, 10.5, 29.0], "elements": "O O O Si O Si Si Si Si O O O Si O O Si O O Si O Si O O Si O Si O Si O Si O O O O O Si O O Si O Si O O O O O O Si O O O O O O O Si O Si Si Si Si O Si O O O O O Si O O O O Hf O Hf Hf O O O O O O O O O Hf Hf O O O Hf O Hf O O O O Hf O Hf O O O Hf O Hf Hf O O O O Hf Hf Hf O Hf Hf O Hf O O O Hf Hf Hf O O O Hf O Hf O O O O O O O O Hf O O O O Ta Ta Ta Hg O O O O Hg O O O Hg Hg Ta O O O O O O", "tags": "1010011110010111110000110000100011111101010100100001000111101011010101002212212212222111212111222221221121112122122111121111221212211121211112221111111111111111111111", "positions_angstrom": [[2.464, 5.074, 10.135], [8.64, 5.703, 7.345], [2.39, 9.853, 8.962], [5.654, 4.928, 6.535], [6.681, 10.021, 8.644], [6.136, 1.034, 8.929], [10.093, 5.988, 12.742], [2.316, 6.329, 11.141], [1.41, 4.705, 8.979], [6.353, 4.644, 7.981], [8.553, 8.902, 7.226], [9.657, 4.46, 13.04], [1.719, 0.686, 8.326], [7.941, 0.018, 11.888], [6.368, 6.568, 11.002], [8.481, 0.784, 10.564], [4.897, 1.242, 9.932], [9.595, 1.826, 10.991], [2.967, 1.622, 5.757], [2.766, 3.223, 5.446], [8.082, 9.222, 8.724], [2.188, 3.916, 7.814], [8.011, 7.783, 9.481], [0.413, 2.561, 10.491], [8.873, 7.211, 5.198], [7.969, 4.474, 8.192], [9.904, 9.843, 5.186], [2.728, 4.519, 6.399], [10.214, 6.802, 14.143], [0.227, 0.651, 5.727], [0.451, 7.987, 6.567], [4.494, 1.259, 5.263], [4.893, 3.547, 11.465], [9.097, 10.176, 9.548], [8.16, 5.021, 9.725], [2.916, 8.348, 9.155], [1.316, 1.592, 9.578], [5.278, 8.686, 12.178], [8.563, 2.838, 5.804], [1.66, -0.293, 12.97], [8.208, 5.837, 5.774], [7.386, 1.688, 9.755], [2.876, 1.287, 7.351], [1.094, 2.925, 11.903], [8.455, 3.114, 7.418], [5.592, 3.574, 5.67], [1.116, 6.058, 12.153], [9.53, 8.482, 6.013], [0.432, 0.506, 7.342], [6.58, 5.996, 5.727], [1.726, 0.815, 5.064], [1.983, 7.699, 10.325], [4.114, 5.325, 6.661], [0.811, 6.047, 8.353], [7.326, 1.817, 5.388], [7.923, 6.484, 10.454], [4.014, 9.79, 18.157], [0.432, 0.576, 15.832], [5.031, 7.479, 11.122], [1.43, 6.865, 7.101], [4.606, 1.981, 11.368], [1.761, 5.754, 5.95], [3.182, 2.082, 15.864], [0.171, 3.875, 9.592], [8.563, 4.352, 5.118], [3.809, 6.553, 11.774], [5.712, 1.647, 7.502], [4.443, 8.095, 9.705], [5.797, 2.002, 5.931], [9.01, 6.61, 11.664], [2.737, 7.598, 7.732], [9.898, 2.016, 5.423], [8.189, 2.636, 21.986], [9.663, 9.635, 23.37], [5.938, 7.841, 16.607], [9.665, 2.635, 23.37], [1.826, 7.885, 22.267], [6.721, 7.952, 19.965], [0.459, 4.383, 23.738], [2.939, 6.135, 21.983], [4.392, 1.002, 16.061], [5.66, 6.137, 21.789], [8.518, 0.886, 23.799], [3.266, 4.385, 23.797], [8.187, 6.138, 21.986], [1.567, 7.798, 20.068], [5.517, 2.51, 19.712], [2.738, 7.992, 18.155], [0.458, 7.886, 23.741], [3.491, 5.969, 18.123], [5.658, 9.635, 21.789], [5.451, 9.676, 19.699], [8.991, 6.264, 18.236], [7.588, 7.779, 17.904], [0.412, 2.634, 21.782], [5.707, 0.884, 23.746], [2.941, 2.635, 21.982], [8.518, 7.887, 23.799], [4.412, 2.634, 23.373], [7.711, 4.491, 16.407], [7.076, 0.886, 22.274], [3.265, 0.886, 23.796], [4.238, 0.81, 20.107], [9.518, 0.953, 19.802], [7.077, 4.386, 22.272], [5.506, 1.265, 12.548], [5.211, 6.132, 19.698], [10.552, 9.644, 19.719], [0.41, 9.634, 21.783], [4.256, 4.281, 19.854], [0.41, 6.136, 21.784], [8.519, 4.388, 23.798], [-0.079, 7.704, 15.881], [7.074, 7.886, 22.276], [1.828, 4.383, 22.267], [1.578, 2.661, 18.418], [0.102, 6.246, 19.543], [2.718, 0.854, 18.679], [9.522, 4.508, 19.95], [4.41, 9.634, 23.373], [4.194, 7.896, 19.688], [6.804, 2.532, 18.188], [1.59, 4.655, 19.824], [7.968, 4.409, 18.456], [1.827, 0.885, 22.266], [9.663, 6.136, 23.37], [8.922, 9.35, 18.478], [5.707, 4.384, 23.743], [9.262, 2.82, 18.144], [4.41, 6.134, 23.373], [5.662, 2.634, 21.788], [8.208, 0.977, 18.252], [8.588, 7.998, 16.184], [6.484, 9.963, 17.804], [3.265, 7.885, 23.795], [6.456, 5.958, 18.214], [0.458, 0.886, 23.738], [6.837, 0.795, 20.095], [6.042, 9.809, 14.726], [1.474, 0.864, 20.216], [0.053, 2.758, 19.691], [2.938, 9.635, 21.983], [8.187, 9.636, 21.986], [5.706, 7.885, 23.748], [4.033, 2.454, 18.311], [6.879, 0.446, 13.439], [1.725, 1.583, 13.08], [2.96, 4.114, 18.392], [8.666, 4.148, 14.735], [2.997, 2.298, 14.264], [6.762, 4.3, 20.16], [3.153, 1.437, 11.745], [9.637, 0.73, 16.786], [5.669, 6.154, 15.265], [3.474, 8.519, 16.173], [9.614, 7.895, 20.178], [0.956, 6.999, 17.556], [5.237, 4.601, 13.222], [3.458, 9.422, 12.638], [5.019, 9.584, 16.359], [7.679, 1.745, 14.299], [0.353, 1.48, 14.474], [3.07, 3.614, 16.446], [0.564, 9.495, 15.519], [1.472, 9.684, 18.28], [1.91, 1.133, 16.455]]}, "run_times": ["melt and quench of 2 cells with the learned potential PET-MAD, 64 runs (166 atoms): 2,967 to 5,848 s each on 4 vCPUs (AMD EPYC, Intel Xeon).", "r²SCAN relaxation, 120 runs (166 atoms): 178 to 1,209 s each on 16 vCPUs (AMD EPYC, Intel Xeon).", "HSE06 single point, 3 runs (166 atoms): 631 to 930 s each on 16 vCPUs (AMD EPYC, Intel Xeon)."]}